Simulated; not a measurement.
{"formula": "Li2CdP4O12", "space_group": "Pnma", "property": "band gap", "method": {"name": "HSE06, without phonons or spin–orbit coupling, but for the values that name the coupling", "program": "dft"}, "values": {"band_gap_eV": 6.73, "gap_type": "direct", "valence_top_at": "Γ", "conduction_bottom_at": "Γ", "least_direct_gap_eV": 6.73, "band_gap_with_spin_orbit_eV": 6.73}, "structure": {"cell": {"a": 9.513, "b": 9.435, "c": 10.126}, "sites": [["Li", "8d", 0.0026, 0.1063, 0.1722], ["Cd", "4c", 0.0126, 0.25, 0.8083], ["P", "4c", 0.2304, 0.25, 0.5143], ["P", "4c", 0.3063, 0.25, 0.1013], ["P", "8d", 0.2057, 0.5318, 0.3876], ["O", "4c", 0.1644, 0.25, 0.6459], ["O", "4c", 0.1513, 0.25, 0.1205], ["O", "4c", 0.3876, 0.25, 0.5049], ["O", "4c", 0.401, 0.25, 0.218], ["O", "8d", 0.1153, 0.5607, 0.27], ["O", "8d", 0.1382, 0.049, 0.8787], ["O", "8d", 0.1466, 0.6182, 0.5113], ["O", "8d", 0.1669, 0.125, 0.4277]], "relaxed_in": "r²SCAN", "starting_structure": "a measured one from the Crystallography Open Database"}, "ground_state": {"method": "r²SCAN", "program": "dft", "energy_above_hull_meV_per_atom": 4, "band_gap_eV": 5.51, "magnetic_order": "none"}, "notes_on_the_results": {"notes": ["Spin–orbit coupling doesn't change the gap in r²SCAN on this structure, and so is taken not to change HSE06's."], "on_the_method": {"known_error": "In our tests on 19 crystals other than halides to which it gave over 6 eV, HSE06 missed the measured gap, mostly an edge of absorption, by 0.65 eV on average, and was usually too narrow."}}, "run_times": {"this_property": ["HSE06 single point with band energies (76 atoms, 8 k-points, bands at 4 k-points): 70 s on 32 vCPUs (Intel Xeon).", "r²SCAN+SOC single point with band energies (76 atoms, 3×3×3 k-mesh, with a search for the band edges over many further k-points): 93 s on 16 vCPUs (AMD EPYC).", "Together these used 62 vCPU-minutes.", "Of these, the runs added for a study of the band edges with spin–orbit coupling (methods run: r²SCAN+SOC) used 25 vCPU-minutes.", "A calculation may also rest on runs that weren't added for it."]}}